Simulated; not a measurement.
{"material": "Pca2₁ HfO₂(100) on Fm-3m TaN(100)", "what": "A dielectric film's permittivity, and the inverse capacitance of its ideal interface, calculated in r²SCAN+rVV10", "check_against_measurements": "The interface capacitance from this method failed its check against measurements, so it is only an ideal, abrupt interface's and shouldn't be taken for a real device's. On six measured capacitors it did worse than guessing, being about 60 m²/F too low for two of amorphous Al₂O₃, for which sapphire stood in, and from 7 too low to 9 too high for the others. The permittivities were far better than guessing, but also missed the bars that were set beforehand: the static one through a few crystals with soft modes, and the electronic one narrowly.", "cell": {"method": "Both lattices are from r²SCAN+rVV10 in VASP, and the electrode is strained to fit the film. This is the pair's smallest fit, whose faces needn't be those that would grow. The learned potential PET-MAD, with D3's dispersion, relaxed 32 placings and chose the endings and how the two lie. r²SCAN+rVV10 in our DFT code then relaxed the stack to 0.01 eV/Å, within any symmetry that it nearly had, and with the electrode's last 3 Å held where that potential left it. The DFT runs have no spin. It wasn't searched for unstable modes, and nothing tests whether the two would react.", "film": {"bulk_lattice_lengths_A": [5.223, 5.015, 5.037], "atoms": 108, "thickness_between_outer_atoms_A": 22.9, "plane_at_the_interface_before_relaxing": "2 O"}, "electrode": {"bulk_lattice_lengths_A": [4.389, 4.389, 4.389], "atoms": 50, "thickness_between_outer_atoms_A": 9.2, "plane_at_the_interface_before_relaxing": "5 Ta and 5 N", "strain_in_the_plane": "+2.7% and +2.2%"}, "shortest_distance_across": "2.07 Å, from the electrode's Ta to the film's O"}, "definitions": "The permittivity is along the film's normal. For a film of thickness t, 1/C per area is t/(ε ε₀) plus this one interface's inverse capacitance, and a capacitor's other interface adds its own. t counts from where the film would begin if all its atoms had the density of its middle, and each Å by which that plane is moved into the film adds 11.29/ε m²/F. A negative value only means that the film acts thinner than t. The added oxide thickness is the same quantity in Å of SiO₂. The electrode's imperfect screening is included. A small part of that, the Fermi level's rise within its bands, was worked out from its levels outside the program. Here t counts from 1.07 Å above the electrode's highest atom. Our DFT code's own output counts t from the input's dielectric_boundary, midway between the two sides, and lacks that small part, so it prints another value.", "with_relaxed_ions": {"method": "r²SCAN+rVV10, on 4×4 k-points with 0.15 eV of Gaussian smearing. A charged sheet over the film draws in 3×10¹² holes per cm², and the values come from a straight line through the potential's change in the film. The ions relax in its field, at 0 K, with the film free along its normal and in shear but clamped in its plane. Constant forces cancel those that the first relaxation left. Electrons were tried first, with frozen ions, and gave no value.", "program": "Our DFT code (PAW, 500 eV)", "known_error": "The permittivity was a median of 4% from measurements at room temperature, on 39 crystals, but four of the five measured above 30 came out 18 to 110% too high. The inverse capacitance failed its check, and in trials on about 40 stacks a thicker film, a tighter relaxation or an electrode's finer k-mesh moved it by up to 0.8 m²/F, but for one that then fell into another structure.", "errors_from_the_lines_bend_and_any_leak_alone": {"permittivity": 0.2, "inverse_capacitance_m2_per_F": 0.07}, "static_permittivity": 18.6, "inverse_interface_capacitance_m2_per_F": 0.4, "added_oxide_thickness_A": 0.1}, "with_frozen_ions": {"method": "r²SCAN+rVV10, on 4×4 k-points with 0.15 eV of Gaussian smearing. A charged sheet over the film draws in 3×10¹² holes per cm², and the values come from a straight line through the potential's change in the film. The ions are frozen. Electrons were tried first, with frozen ions, and gave no value.", "program": "Our DFT code (PAW, 500 eV)", "known_error": "The permittivity was 5% too high on average, against 36 measured crystals. This inverse capacitance wasn't compared with measurements. A k-mesh twice as fine moved it by up to 0.3 m²/F on ten electrodes. VASP repeated it within 0.5 on five of the six stacks that had a value in both codes.", "errors_from_the_lines_bend_and_any_leak_alone": {"permittivity": 0.02, "inverse_capacitance_m2_per_F": 0.2}, "electronic_permittivity": 4.64, "inverse_interface_capacitance_m2_per_F": -0.5, "added_oxide_thickness_A": -0.2}, "bulk_crystal": {"method": "The dielectric response of the film's bulk crystal in r²SCAN+rVV10, along the film's normal, at 0 K and in a fixed cell", "program": "our DFT code", "known_error": "Against measurements, the electronic value was 5% too high on average (41 crystals). The static one was a median of 5% off (43), but up to 60% too high where a mode is soft, and over three times too high in rutile.", "pressure_at_this_lattice_GPa": 0.8, "static_permittivity": 18.5, "electronic_permittivity": 4.67}, "structure": {"about": "As relaxed above. The first 108 atoms are the film's.", "cell_in_the_plane_A": [[5.015, 5.037], [-5.015, 5.037]], "symbols": "O O Hf Hf O O O O Hf Hf O O O O Hf Hf O O O O Hf Hf O O O O Hf Hf O O O O Hf Hf O O O O Hf Hf O O O O Hf Hf O O O O Hf Hf O O O O Hf Hf O O O O Hf Hf O O O O Hf Hf O O O O Hf Hf O O O O Hf Hf O O O O Hf Hf O O O O Hf Hf O O O O Hf Hf O O O O Hf Hf O O Ta N Ta N Ta N Ta N Ta N Ta N Ta N Ta N Ta N Ta N Ta N Ta N Ta N Ta N Ta N Ta N Ta N Ta N Ta N Ta N Ta N Ta N Ta N Ta N Ta N", "positions_A": "0.10 8.84 39.61; -2.46 6.15 39.42; 1.29 2.53 38.68; -1.14 4.98 38.50; 2.80 3.42 37.81; 0.17 1.26 37.57; 0.20 3.77 37.03; -2.18 5.86 36.70; -1.12 7.54 36.09; -3.75 5.00 35.78; 2.27 3.27 35.19; -0.09 6.28 34.80; -0.11 8.79 34.46; -2.76 5.76 34.02; 1.24 2.50 33.46; -1.10 5.01 33.14; 2.92 3.22 32.59; 0.25 1.23 32.11; 0.26 3.75 31.87; -2.09 5.73 31.38; -1.10 7.53 30.84; -3.78 5.01 30.51; 2.22 3.20 29.98; -0.12 6.27 29.47; -0.13 8.79 29.27; -2.79 5.71 28.75; 1.24 2.50 28.22; -1.10 5.01 27.89; 2.93 3.19 27.36; 0.27 1.23 26.84; 0.28 3.75 26.65; -2.09 5.71 26.13; -1.10 7.53 25.60; -3.79 5.02 25.27; 2.22 3.18 24.74; -0.12 6.27 24.25; -0.13 8.80 24.01; -2.80 5.72 23.53; 1.25 2.48 22.99; -1.15 4.99 22.67; 2.94 3.22 22.10; 0.28 1.22 21.59; 0.25 3.73 21.48; -2.07 5.70 20.90; -1.02 7.50 20.34; -3.73 4.93 19.92; 2.28 3.32 19.56; 0.30 6.42 19.15; -0.26 8.80 18.78; -2.55 5.86 18.35; 1.56 2.53 17.87; -1.65 4.11 17.38; 3.07 3.50 16.85; -0.14 2.34 16.78; 0.10 3.80 39.61; 2.55 6.15 39.42; 1.29 7.56 38.68; 3.88 4.98 38.50; -2.22 3.42 37.81; 0.17 6.30 37.57; 0.20 8.80 37.03; 2.83 5.86 36.70; -1.12 2.50 36.09; 1.27 5.00 35.78; -2.75 3.27 35.19; -0.09 1.24 34.80; -0.11 3.75 34.46; 2.26 5.76 34.02; 1.24 7.54 33.46; 3.91 5.01 33.14; -2.10 3.22 32.58; 0.25 6.27 32.11; 0.26 8.79 31.87; 2.92 5.73 31.38; -1.10 2.50 30.84; 1.24 5.01 30.51; -2.79 3.20 29.97; -0.13 1.23 29.47; -0.13 3.75 29.27; 2.22 5.71 28.75; 1.24 7.53 28.22; 3.91 5.01 27.89; -2.08 3.19 27.35; 0.27 6.27 26.85; 0.27 8.79 26.65; 2.93 5.71 26.12; -1.09 2.50 25.60; 1.24 5.01 25.26; -2.78 3.20 24.72; -0.13 1.23 24.21; -0.13 3.74 24.04; 2.24 5.70 23.48; 1.24 7.53 22.99; 3.94 5.01 22.61; -2.11 3.18 22.05; 0.23 6.24 21.70; 0.33 8.76 21.38; 2.94 5.77 20.76; -1.04 2.50 20.32; 1.18 4.97 20.18; -2.56 3.33 19.19; 0.01 1.23 18.98; -0.05 3.81 18.83; 2.31 6.43 17.07; 0.48 7.33 17.30; 4.11 5.32 17.18; -3.85 4.26 16.82; -0.58 5.66 16.74; 3.13 3.36 6.31; -2.90 6.40 6.00; -2.97 6.60 8.26; 3.04 3.60 8.37; 3.17 3.53 10.57; -2.74 6.59 10.47; -3.09 6.57 12.67; 3.05 3.61 12.64; 3.06 3.33 14.71; -2.94 6.48 14.98; 0.12 2.35 6.31; 4.12 5.39 6.00; 4.06 5.59 8.26; 0.03 2.60 8.37; 0.18 2.31 10.51; 3.96 5.58 10.56; 4.13 5.73 12.84; 0.03 2.77 12.55; 0.09 2.45 14.70; 4.18 5.32 15.05; -0.88 5.37 6.31; -1.90 3.38 6.00; -1.96 3.57 8.26; -0.97 5.62 8.37; -0.72 5.54 10.50; -1.94 3.61 10.52; -1.99 3.57 12.84; -1.11 5.54 12.53; -0.84 5.58 14.69; -1.77 3.54 15.18; -3.89 4.36 6.31; 0.11 7.41 6.00; 0.04 7.60 8.26; -3.98 4.61 8.37; -3.95 4.71 10.51; 0.13 7.69 10.50; 0.02 7.48 12.74; -4.03 4.47 12.61; -3.68 4.51 14.75; 0.20 7.55 14.97; 2.12 6.38 6.31; 1.11 4.39 6.00; 1.05 4.58 8.26; 2.04 6.63 8.37; 1.90 6.39 10.50; 1.12 4.32 10.39; 0.99 4.76 12.55; 2.13 6.67 12.60; 2.29 6.53 14.79; 1.14 4.55 14.71"}, "run_times": ["structure search with the learned potential PET-MAD and D3 (158 atoms): 391 s on 16 vCPUs (AMD EPYC).", "r²SCAN+rVV10 relaxation of the stack in our DFT code (158 atoms): 1,199 s on 32 vCPUs (AMD EPYC).", "r²SCAN+rVV10 gating of the stack with frozen ions in our DFT code, 2 runs (158 atoms): 894 to 899 s each on 32 vCPUs (AMD EPYC).", "r²SCAN+rVV10 gating of the stack with relaxed ions in our DFT code (158 atoms): 3,092 s on 60 vCPUs (Intel Xeon).", "r²SCAN+rVV10 dielectric response of the bulk crystal in our DFT code (12 atoms): 57 s on 16 vCPUs (AMD EPYC)."]}